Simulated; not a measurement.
{"formula": "Cs2RbRuF6", "space_group": "Fm-3m", "property": "orbital make-up of the electronic states", "method": {"name": "r²SCAN, with Löwdin's projections of the states", "program": "our DFT code", "known_error": "In our tests on 61 crystals, our DFT code and VASP agreed within 0.05 eV on a centre and 1 point on a share nine times in ten, but another choice of orbitals often changes a share by 10 to 60% of itself, and typically moves a centre by 0.1 eV, or by 0.3 for an early metal's d and 0.7 for a metal's p."}, "notes": ["Our DFT code projects the states on free atoms' orbitals, made orthogonal by Löwdin's method, and our own script averages over energy, so counts and shares are approximate.", "A shell's centre is the mean energy of the middle 80% of its filled states, over all its element's atoms, and its marks are the means around their 10% and 90% points. Its count includes its share of the bonds, so a formally empty shell has one too.", "What a shell has below the lowest energy that is counted, as in the 2s bands of N, O and F, is left out, so its count can be short.", "Energies are from the valence-band top, and states are counted down to −12 eV, or −17 for Cs 5p and Rb 4p. A shell may have gaps between its marks, so its centre is a mean and needn't be a level. Weight in a distant band can pull a mark far out, and the centre too.", "The shares of the highest filled and the lowest empty state are means over any states that are degenerate with them. Those within 0.3 eV can differ, since a flatter band nearby can outweigh that state.", "The rest of the states lies in shells that aren't named, such as most elements' outer s, or in no orbital, as between the atoms. Most metals' empty p shells aren't projected on, so their neighbours' counts and shares take in part of that weight.", "The empty d shell of Cs isn't projected on, so the other atoms' shares take in part of that weight.", "These states are calculated without spin–orbit coupling, which would split Cs 5p and Rb 4p.", "The remaining notes are on the crystal's structure and ground state.", "r²SCAN can choose the wrong magnetic order, or give one to a crystal that really has none."], "caution": "The crystal's structure or ground state is in some doubt; see the notes after the results.", "values": {"filled_shells": {"Cs 5p": {"electrons_per_atom": 5.9, "centre_eV": -8.71, "lower_mark_eV": -8.9, "upper_mark_eV": -8.1}, "Rb 4p": {"electrons_per_atom": 6.0, "centre_eV": -10.83, "lower_mark_eV": -10.9, "upper_mark_eV": -9.6}, "Ru 4d": {"electrons_per_atom": 6.0, "centre_eV": -2.31, "lower_mark_eV": -6.7, "upper_mark_eV": 0.0}, "F 2p": {"electrons_per_atom": 5.7, "centre_eV": -5.16, "lower_mark_eV": -6.6, "upper_mark_eV": -4.2}}, "shares_within_0.3_eV_of_the_valence_band_top_percent": {"Ru 4d": 80, "F 2p": 18, "the rest": 2}, "shares_within_0.3_eV_of_the_conduction_band_bottom_percent": {"Ru 4d": 83, "F 2p": 15, "the rest": 2}, "shares_of_the_highest_filled_state_percent": {"Ru 4d": 80, "F 2p": 19, "the rest": 1}, "shares_of_the_lowest_empty_state_percent": {"Ru 4d": 83, "F 2p": 13, "the rest": 4}, "other_spins_edge_below_the_valence_band_top_eV": 0.38, "other_spins_edge_above_the_conduction_band_bottom_eV": 1.61, "top_and_bottom_have_opposite_spins": false}, "structure": {"cell": {"a": 9.291}, "sites": [["Cs", "8c", 0.25, 0.25, 0.25], ["Rb", "4a", 0, 0, 0], ["Ru", "4b", 0.5, 0.5, 0.5], ["F", "24e", 0.2843, 0, 0]], "relaxed_in": "r²SCAN", "starting_structure": "a calculated one from the Materials Project"}, "ground_state": {"method": "r²SCAN", "program": "our DFT code", "energy_above_hull_meV_per_atom": 0, "magnetic_order": "ferromagnetic", "kind_of_order_is_decided_in_this_method": false}, "notes_on_the_results": {"notes": ["The highest energy at which Cs 5p holds most of the states is −8.42 eV, and the next band begins 1.25 eV above that. The highest energy at which Rb 4p holds most of the states is −10.72 eV, and the next band begins 1.60 eV above that.", "The remaining notes are on the crystal's structure and ground state.", "The magnetic order is undecided, since the lowest states are too close to rank with confidence.", "A distortion to a lower symmetry strains the crystal by up to 0.9% and shifts atoms by up to 0.02 Å, which is averaged out in the structure that is given.", "Without a U, the gap in r²SCAN of a compound with moments on an open d shell can be several times too narrow.", "The ground state leaves out spin–orbit coupling, which is strong on Ru, and can change or remove the moments, and with them the order and any gap."]}, "run_times": {"this_property": ["Our DFT code, r²SCAN single point with density of states (10 atoms, 6×6×6 k-mesh, 12×12×12 k-mesh for the density of states, spin-polarised): 14 s on 16 vCPUs (AMD EPYC)."]}}